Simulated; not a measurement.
{"formula": "SmTbO2Br2", "space_group": "P4mm", "property": "effective masses", "method": {"name": "r²SCAN+rVV10 without spin–orbit coupling or phonons, as the bare bands' conductivity masses, averaged over each edge's carriers at 300 K", "program": "Our DFT code and BoltzTraP2 26.3.1", "known_error": "We have no test with 4f electrons in the core, and in our tests against HSE06 with spin–orbit coupling, r²SCAN's mean masses were 8% off for the electrons of 12 semiconductors and 13% off for the holes of nine, which were mostly too light."}, "notes": ["A carrier's mass is the harmonic mean over directions.", "The distance to the next band is the least at one k-point, among the states within 0.1 eV of the edge.", "Real 4f levels, which are left out, can lie within the gap, and then take the place of a band edge.", "The remaining notes are on the crystal's structure and ground state.", "Sm and Tb are calculated as trivalent, with their 4f electrons held in the core, so those moments and levels are left out. Their PAW files are pslibrary's, regenerated with an added f projector that was set by agreement with VASP.", "The gap in r²SCAN+rVV10 is usually too narrow, unless a real 4f level lies inside it."], "values": {"electron_mass_mₑ": 0.64, "electron_masses_by_direction_mₑ": {"in the ab plane": 0.55, "along c": 0.96}, "electron_density_of_states_mass_mₑ": 0.65, "effective_density_of_conduction_states_at_300_K_per_cm3": 1.3e+19, "conduction_bottom_at": "Γ", "distance_to_the_next_conduction_band_eV": 0.45, "hole_mass_mₑ": 1.9, "hole_masses_by_direction_mₑ": {"in the ab plane": 2.1, "along c": 1.5}, "hole_density_of_states_mass_mₑ": 2.2, "effective_density_of_valence_states_at_300_K_per_cm3": 8.2e+19, "valence_top_at": "Γ", "distance_to_the_next_valence_band_eV": 0.03}, "structure": {"cell": {"a": 3.888, "c": 8.074}, "sites": [["Sm", "1a", 0, 0, 0], ["Tb", "1b", 0.5, 0.5, 0.2866], ["O", "2c", 0.5, 0, 0.1482], ["Br", "1a", 0, 0, 0.4858], ["Br", "1b", 0.5, 0.5, 0.8034]], "relaxed_in": "r²SCAN+rVV10", "starting_structure": "a calculated one from the Open Quantum Materials Database"}, "ground_state": {"method": "r²SCAN+rVV10", "program": "our DFT code", "energy_above_hull_meV_per_atom": 3, "magnetic_order_without_4f_moments": "none"}, "notes_on_the_results": {"notes": ["The remaining notes are on the crystal's structure and ground state.", "Sm's empty 4f level may really lie below the conduction band, and narrow the gap. Tb's filled 4f level can really lie above the anions' bands, and narrow the gap greatly."]}, "run_times": {"this_property": ["Our DFT code, r²SCAN+rVV10 single point with band energies, 3 runs (6 atoms, 72 k-points): from 6 s (bands at 19 k-points) to 28 s (bands at 179 k-points) on 4 vCPUs (Intel Xeon), summing to 60 s.", "Our DFT code, r²SCAN+rVV10 single point with band energies, 3 runs (6 atoms, 72 k-points): from 9 s (bands at 231 k-points) to 13 s (bands at 320 k-points) on 16 vCPUs (Intel Xeon), summing to 31 s.", "BoltzTraP2, band interpolation and Boltzmann transport (6 atoms, 5 bands, 457 irreducible k-points): 15 s on 4 vCPUs (AMD EPYC).", "Together these used 13 vCPU-minutes."]}}